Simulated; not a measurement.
{"formula": "C4H9NO2S", "space_group": "P-1", "property": "relaxed structure and formation energy", "method": {"name": "r²SCAN+rVV10", "program": "dft", "known_error": "On molecular and organic crystals with hydrogen in our tests, none with a Hubbard U, it put 14 formation energies 0.1 eV per atom below their measured enthalpies, and made volumes 5% too small, on average. Its competing phases and elements may have used any of our builds. Put on one zero, their energies agreed within 0.13 meV per atom in nine of ten, but about one magnetic run in fifty ended in another state."}, "notes": ["The hull is built from a list of measured and predicted phases of these elements, in the same method. Most of those were relaxed by a learned potential and then loosely by DFT, which in a few left the potential's cell as it was.", "The formation energy leaves out zero-point energy, which matters with so much hydrogen, and in our tests those of compounds rich in N–H bonds lay 0.06 to 0.19 eV per atom below their measured enthalpies.", "The cohesive energy is relative to free atoms, and not to free molecules.", "An organic compound can lie far above the hull and still keep, since its bonds change only over high barriers.", "The groups are judged by their atoms' distances, and leave out bonds to metals.", "A label such as C1 counts that element's sites, in the structure's order.", "The formation energy is relative to graphite, H₂ molecules, O₂ molecules, N₂ molecules and orthorhombic S₈.", "Our list of phases has no other structure of this formula, so none was compared.", "In a crystal of molecules, the gap in r²SCAN+rVV10 was typically 35 to 45% narrower than by G₀W₀ in our tests."], "values": {"formation_energy_eV_per_atom": -0.418, "energy_above_hull_meV_per_atom": 102, "cohesive_energy_eV_per_atom": 4.27, "band_gap_eV": 4.61, "gap_is_direct": false, "least_direct_gap_eV": 4.72, "density_g_per_cm3": 1.57, "volume_Å3_per_atom": 8.43, "magnetic_order": "none", "covalent_groups_of_non_metals_per_formula_unit": {"C4H9NO2S": 1}, "dimensions_of_bonding": 0, "is_polar": false, "nearest_neighbours_Å": {"H–N": 1.03, "C–H": 1.09, "C–O": 1.26, "H–S": 1.35}, "neighbours": {"C1": "2 O at 1.26 Å (126° apart) and 1 C at 1.53 Å", "C2": "1 H at 1.09 Å, 1 N at 1.49 Å and 2 C at 1.53 Å", "C3": "2 H at 1.09 Å (107° apart), 1 C at 1.52 Å and 1 S at 1.82 Å (C–C–S 114°)", "C4": "2 H at 1.09 and 1.10 Å (107° apart) and 2 C at 1.52 and 1.53 Å (C–C–C 115°)", "H1, H2, H3, H4 and H8": "1 C at 1.09 to 1.10 Å", "H5": "1 S at 1.35 Å, facing 1 O at 2.32 Å (S–H···O 144°)", "H6 and H9": "1 N at 1.03 to 1.04 Å, facing 1 O at 1.85 to 1.87 Å (N–H···O 156 to 169°)", "H7": "1 N at 1.05 Å, facing 1 O at 1.69 Å (N–H···O 172°)", "O1 and O2": "1 C at 1.26 Å", "N": "3 H (1 at 1.03, 1 at 1.04 and 1 at 1.05 Å) and 1 C at 1.49 Å", "S": "1 H at 1.35 Å and 1 C at 1.82 Å"}, "lowest_mixture_of_other_formulas": [{"formula": "H2O", "space_group": "R-3", "share_of_atoms": 0.353, "formation_energy_eV_per_atom": -1.067, "structure_is_from": "the Materials Project"}, {"formula": "(NH4)2S", "space_group": "Fm-3m", "share_of_atoms": 0.243, "formation_energy_eV_per_atom": -0.377, "structure_is_from": "OQMD"}, {"formula": "C", "share_of_atoms": 0.221}, {"formula": "(NH4)2S5", "space_group": "P2_1/c", "share_of_atoms": 0.11, "formation_energy_eV_per_atom": -0.3, "structure_is_from": "the Materials Project"}, {"formula": "CH4", "space_group": "I-43m", "share_of_atoms": 0.073, "formation_energy_eV_per_atom": -0.258, "structure_is_from": "the Materials Project"}], "energy_above_that_mixture_meV_per_atom": 102}, "measured": ["Measured at 255 K: a = 5.190 Å, b = 5.503 Å, c = 11.397 Å, α = 102.82°, β = 91.10° and γ = 107.10° (Minkov and Boldyreva, The journal of physical chemistry. B, 2014; COD 1516802). The relaxed volume is 5.1% smaller. In the measured cell, the relaxed fractional coordinates put every atom but H within 0.08 Å of its measured place, and every H within 0.24 Å. A measured place of H is often rough, above all where it was found with X-rays, which hardly see H and put it too near the atom that it is bonded to.", "Measured: volume 8.86 Å³/atom (235 K, diffraction).", "Measured: volume 8.75 Å³/atom (100 K, diffraction)."], "structure": {"cell": {"a": 5.105, "b": 5.46, "c": 11.16, "alpha": 103.32, "beta": 92.36, "gamma": 107.48}, "sites": [["C", "2i", 0.123, 0.1503, 0.1316], ["C", "2i", 0.1437, 0.9043, 0.1697], ["C", "2i", 0.1579, 0.7486, 0.3695], ["C", "2i", 0.2336, 0.9797, 0.3092], ["H", "2i", 0.0572, 0.2513, 0.8546], ["H", "2i", 0.1391, 0.1265, 0.3544], ["H", "2i", 0.2245, 0.5842, 0.3212], ["H", "2i", 0.2591, 0.8128, 0.4645], ["H", "2i", 0.2916, 0.5236, 0.7346], ["H", "2i", 0.2919, 0.7742, 0.0054], ["H", "2i", 0.3434, 0.6144, 0.1107], ["H", "2i", 0.458, 0.0776, 0.3256], ["H", "2i", 0.4557, 0.0649, 0.8781], ["O", "2i", 0.1089, 0.813, 0.8679], ["O", "2i", 0.342, 0.3033, 0.1082], ["N", "2i", 0.3455, 0.8009, 0.099], ["S", "2i", 0.2089, 0.3766, 0.6168]], "relaxed_in": "r²SCAN+rVV10", "before_relaxation": {"source": "a measured one from the Crystallography Open Database", "space_group": "P-1", "cell": {"a": 5.19, "b": 5.503, "c": 11.397, "alpha": 102.82, "beta": 91.1, "gamma": 107.1}, "sites": [["C", "2i", 0.1194, 0.1498, 0.1309], ["C", "2i", 0.14, 0.9064, 0.1702], ["C", "2i", 0.1538, 0.7523, 0.3679], ["C", "2i", 0.2211, 0.9801, 0.3067], ["H", "2i", 0.028, 0.222, 0.848], ["H", "2i", 0.128, 0.104, 0.3447], ["H", "2i", 0.216, 0.608, 0.3261], ["H", "2i", 0.228, 0.817, 0.4544], ["H", "2i", 0.274, 0.519, 0.723], ["H", "2i", 0.303, 0.778, 0.0224], ["H", "2i", 0.342, 0.647, 0.1129], ["H", "2i", 0.411, 0.069, 0.3225], ["H", "2i", 0.492, 0.089, 0.8814], ["O", "2i", 0.1113, 0.8182, 0.8726], ["O", "2i", 0.336, 0.3033, 0.1095], ["N", "2i", 0.3424, 0.8033, 0.1008], ["S", "2i", 0.2041, 0.3847, 0.619]]}}, "notes_on_the_results": {"notes": ["DFT reaches this structure both by itself and after a learned potential has taken the relaxation's first steps. No distortion of lower symmetry was looked for, except any that an order of spins or orbitals brings, so the crystal may be unstable against one.", "Its volume ends 5% smaller than in the measured structure from which it began. The calculation leaves out thermal and zero-point expansion.", "The strongest bonds, judged by their lengths, form separate C₄H₉O₂NS groups, and the shortest contact between those is H–O at 1.69 Å. Between atoms other than H it is O–N at 2.74 Å.", "The relaxed crystal is itself among the listed phases, and the Materials Project or the COD lists a sample in its space group.", "No moments survive from a start with parallel spins.", "The band gap is indirect, from the zone-boundary point k = (0.5, −0.5, 0.5) to the zone-boundary point k = (0, 0.5, 0). The least direct gap lies at the zone-boundary point k = (0.5, −0.5, 0). Here k is in the reciprocal axes of the conventional cell."]}, "run_times": {"relaxation_and_ground_state": ["The learned potential PET-MAD, first guess at the structure, which DFT may not use (34 atoms): 25 s on 4 vCPUs (AMD EPYC).", "r²SCAN+rVV10 single point, 2 runs (34 atoms, 32 k-points, spin-polarised): 7 to 10 s each on 16 vCPUs (AMD EPYC).", "r²SCAN+rVV10 relaxation, 4 runs (34 atoms): from 9 s (24 k-points, 5 steps) to 21 s (32 k-points, 14 steps) on 16 vCPUs (AMD EPYC), summing to 55 s.", "r²SCAN+rVV10 single point with band energies, 2 runs (34 atoms, 32 k-points): 8 s (bands at 51 k-points) and 10 s (bands at 130 k-points) on 16 vCPUs (AMD EPYC).", "Together these used 26 vCPU-minutes."]}}